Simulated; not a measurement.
{"formula": "YMg3Pd", "space_group": "P2_1/m", "property": "optical response and colour of a metal", "method": {"name": "r²SCAN", "program": "dft", "known_error": "In our tests on 21 metals, its reflectance near 633 nm missed the measured one by 4 percentage points in the median, but by 19 to 28 in copper, TiN and AuAl₂, and in an earlier test by 38 in VN."}, "notes": ["The spectrum is that of independent particles, without local fields or spin–orbit coupling. The free electrons' damping isn't calculated, but taken as 0.1 eV. The transitions between bands are smeared by 0.1 eV, and their lifetimes, which would smooth peaks and dips, are left out.", "A reflectance is a flat surface's at normal incidence, and the colour is that of its mirror reflection in daylight. They and ε are means over polarisations. The film is free-standing and has that mean ε, and the sunlight is AM1.5G. The sphere is far smaller than the wavelength, and a value for a range is a mean over photon energy.", "The lowest plasmon is taken as the first energy at which ε₁ rises through zero with an ε₂ under 2, or under 5 if that zero is sharp. The strongest peak of energy loss can lie far higher. Over 8 eV ε₁ often grazes zero, so the plasmon can be many eV wide, and another zero could have counted. Its energy hasn't been tested against measurement."], "values": {"unscreened_plasma_energy_of_free_electrons_eV": 3.83, "least_unscreened_plasma_energy_over_polarisations_eV": 3.56, "polarisation_of_plasmon_and_onset": "in the direction in which the crystal conducts best", "lowest_plasmon_eV": 10.42, "interband_onset_eV": null, "reflectance_percent": {"450 nm": 62, "550 nm": 67, "633 nm": 65, "650 nm": 65}, "permittivity_at_633_nm": {"ε1": -9.8, "ε2": 17}, "interband_ε2": {"0.5 eV": 101, "0.75 eV": 65, "1 eV": 48, "1.25 eV": 31, "1.5 eV": 22, "2 eV": 16, "3 eV": 7.5, "5 eV": 4.0}, "plasmonic_quality_−ε1/ε2_at_633_nm": 0.59, "colour_CIELAB": {"L*": 85, "a*": -2, "b*": 4, "C*": 5}, "sunlight_absorbed_by_an_opaque_piece_percent": 31, "daylight_through_a_10_nm_film_percent": 28, "width_of_hyperbolic_range_eV": 0.0, "absorption_of_a_small_sphere_in_water_um2_per_um3": {"400 to 700 nm": 22, "700 to 1350 nm": 4.3}, "mean_interband_ε2_from_800_to_2500_nm": 49}, "structure": {"cell": {"a": 5.44, "b": 5.817, "c": 7.417, "beta": 108.01}, "sites": [["Y", "2e", 0.1028, 0.25, 0.3932], ["Mg", "2e", 0.0272, 0.25, 0.8963], ["Mg", "4f", 0.4953, 0, 0.7962], ["Pd", "2e", 0.669, 0.25, 0.5356]], "relaxed_in": "r²SCAN", "starting_structure": "a calculated one from the Alexandria database"}, "ground_state": {"method": "r²SCAN", "program": "dft", "energy_above_hull_meV_per_atom": 28, "magnetic_order": "none"}, "notes_on_the_results": {"notes": ["The free electrons' plasma energy is 3.83 eV (4.3 at 4° from c, 3.6 along b and 3.6 nearly perpendicular to the bc plane). The plasmon is given for light polarised in the direction in which the crystal conducts best. With the transitions between bands, the lowest plasmon lies at 10.42 eV, where that polarisation's ε₁ rises through zero and ε₂, with the free electrons' part, is 0.69.", "For light polarised in the direction in which the crystal conducts best, the ε₂ of the transitions between bands is already over 1 at 0.3 eV, the lowest energy that is looked at, so no onset is given. A clear window, in which it stays under 1 just above the plasmon, is looked for only where the plasmon lies under 5 eV.", "At 633 nm, by axis, ε is −14 + 13i at 30° from a, −10 + 19i along b and −4.5 + 17i at 48° from c. Depending on the polarisation, the reflectance runs from 57 to 73%, a contrast of 16 points.", "The absorption of a small sphere of it in water has no strong, clear peak between 0.5 and 5 eV, but rises to 132 μm² per μm³ by 5 eV. The sphere's plasmon needs ε₁ near −3.5 and a small ε₂."]}, "run_times": {"this_property": ["r²SCAN single point with independent-particle optics (10 atoms, 270 k-points, 84 empty bands): 10 min on 16 vCPUs (AMD EPYC)."]}}